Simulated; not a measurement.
{"formula": "BaCu2RhF8", "space_group": "C2/m", "property": "magnetocrystalline anisotropy and orbital moments", "method": {"name": "r²SCAN with spin–orbit coupling, by second variation with a local stand-in for r²SCAN's exchange–correlation kernel in the spins' response", "program": "dft", "known_error": "On 20 ferromagnetic metals in our tests, given their measured structures and orders, it had the measured easy direction for 15 and the anisotropy constant within a factor of two for 10, but another order can reverse its sign."}, "notes": ["These values belong to the calculated collinear order, which may well not be the real one, and another order would have others.", "The finest k-mesh has 1,920 points, with 102 empty bands and a smearing of 0.1 eV.", "The remaining notes are on the crystal's structure and ground state.", "r²SCAN+U can choose the wrong magnetic order, or give one to a crystal that really has none."], "caution": "The crystal's structure or ground state is in some doubt; see the notes after the results.", "values": {"anisotropy_constant_MJ_per_m3": null}, "structure": {"cell": {"a": 8.061, "b": 5.446, "c": 7.857, "beta": 94.02}, "sites": [["Ba", "2a", 0, 0, 0], ["Cu", "4i", 0.3289, 0, 0.6997], ["Rh", "2c", 0, 0, 0.5], ["F", "4i", 0.241, 0, 0.4694], ["F", "4i", 0.3229, 0, 0.9392], ["F", "8j", 0.0197, 0.2354, 0.6936]], "relaxed_in": "r²SCAN+U (U = 3 eV on Cu)", "starting_structure": "a calculated one from the Alexandria database"}, "ground_state": {"method": "r²SCAN+U", "program": "dft", "energy_above_hull_meV_per_atom": 166, "magnetic_order": "ferromagnetic", "kind_of_order_is_decided_in_this_method": false}, "notes_on_the_results": {"notes": ["None of the figures below is given as a value, since it is an oxide or a halide that comes out as a metal, which is often false and then spoils the anisotropy.", "Spin–orbit coupling is added to the collinear state by second variation. In r²SCAN the spin moments within atomic spheres are Cu 0.41 μB. This calculation leaves out the U, so its moments and gap differ from the ground state's. The net spin moment gives μ₀M = 0.07 T.", "The easiest direction comes out as [0.15 0 1]. Spins along [1 0 −0.09] cost 0.54 meV per magnetic atom more, and along b, the hardest, 0.62. The barrier between the first two is K = 1.00 MJ/m³.", "Orbital moments within atomic spheres, in second variation, with the spins along [0.15 0 1] and then along [1 0 −0.09], and positive where parallel to the atom's spin: Cu 0.006 and 0.069 μB.", "The remaining notes are on the crystal's structure and ground state.", "The magnetic order is undecided, since the lowest states are too close to rank with confidence.", "The ground state's Fermi level lies about 0.4 eV above a gap of about 0.8 eV, with 1 electron between them for every 12 atoms, and about 0.2 eV below a gap of about 1.1 eV, with 1 hole between them for every 12 atoms.", "The crystal comes out as a metal with its U, which suits insulators: a U favours moments, and an order of charges or orbitals that would open a gap can be missed."]}, "run_times": {"this_property": ["r²SCAN single point with force-theorem magnetic anisotropy, 2 runs (12 atoms, 240 k-points, spin-polarised): 61 s and 2.8 min (1,920-point k-mesh for the non-self-consistent bands) on 16 vCPUs (AMD EPYC).", "pymatgen, Ewald sums of magnetic dipoles: 1 s on 4 vCPUs (AMD EPYC).", "Together these used 61 vCPU-minutes."]}}